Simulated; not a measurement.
{"formula": "CsLiFe2Cl6", "space_group": "P1", "property": "magnetic ordering temperature, exchange couplings and magnons", "method": {"name": "r²SCAN+U+rVV10 (U = 2.5 eV on Fe) fit to collinear orders' energies, with a classical Monte Carlo", "program": "The DFT code and UppASD 6.0.2", "known_error": "On oxides and fluorides with a U it was mostly too low, and came within a quarter of the measured ordering temperature for 7 of 9 in our first test but only 1 of 11 in a second, where it gave 0.1 to 2 times the measured one, and it was far too high for a ferromagnetic iodide."}, "notes": ["The couplings are from the energies of collinear orders, with the relaxed crystal held. 25 runs were made, in cells of up to 20 atoms. The k-meshes have 18 to 36 points.", "The Curie–Weiss temperature is much rougher than an ordering temperature, and can have the wrong sign where couplings compete.", "A coupling's neighbours are the number of such pairs that an atom of its first site has, on average.", "With the same couplings, quantum spins S would have mean-field and Curie–Weiss temperatures (S + 1)/S times as large as these classical ones.", "With a U the couplings and magnons may still be too strong. Classical spins order too low, which can hide that in the temperature.", "An element's sites are numbered as they come in the structure.", "The remaining notes are on the crystal's structure and ground state.", "In our tests on five chlorides and bromides, the gap in r²SCAN with a U was up to 1.5 eV too narrow.", "r²SCAN+U+rVV10 can choose the wrong magnetic order, or give one to a crystal that really has none."], "caution": "Some of these results are doubtful; see the notes after them.", "values": {"neel_temperature_K": null, "mean_field_temperature_K": 23, "curie_weiss_temperature_K": -24, "model_keeps_the_order": true, "magnon_bandwidth_meV": 3.0, "fastest_magnon_speed_km_per_s": 1.4, "mean_spins_with_what_they_induce_μB": {"Fe1": 4.0, "Fe2": 4.0}, "chief_couplings": [{"pair": "Fe1–Fe2", "distance_Å": 3.49, "neighbours": 1, "spins": "opposed", "J_meV": -2.42}, {"pair": "Fe1–Fe2", "distance_Å": 3.8, "neighbours": 1, "spins": "opposed", "J_meV": -3.39}, {"pair": "Fe1–Fe2", "distance_Å": 6.8, "neighbours": 1, "spins": "parallel", "J_meV": -0.11}, {"pair": "Fe1–Fe1", "distance_Å": 6.98, "neighbours": 2, "spins": "opposed", "J_meV": -0.2}]}, "structure": {"cell": {"a": 6.406, "b": 6.976, "c": 7.527, "alpha": 58.57, "beta": 78.64, "gamma": 87.32}, "sites": [["Cs", "1a", 0, 0, 0], ["Li", "1a", 0.3971, 0.5361, 0.6459], ["Fe", "1a", 0.2532, 0.3978, 0.2737], ["Fe", "1a", 0.689, 0.1261, 0.4918], ["Cl", "1a", 0.0528, 0.0475, 0.4868], ["Cl", "1a", 0.1128, 0.5416, 0.4809], ["Cl", "1a", 0.1831, 0.5251, 0.9444], ["Cl", "1a", 0.543, 0.1678, 0.7737], ["Cl", "1a", 0.5801, 0.8827, 0.406], ["Cl", "1a", 0.6254, 0.4767, 0.2009]], "relaxed_in": "r²SCAN+U+rVV10 (U = 2.5 eV on Fe)", "starting_structure": "a calculated one from the Alexandria database"}, "ground_state": {"method": "r²SCAN+U+rVV10", "program": "dft", "energy_above_hull_meV_per_atom": 92, "magnetic_order": "antiferromagnetic"}, "notes_on_the_results": {"notes": ["They are fitted to E = −Σ J e·e over pairs of unit vectors, so a positive J favours parallel spins. There are 13 couplings, out to 7.1 Å, which take in those of longer bonds. Of the couplings, 9 are too small to tell from none, and taken as none. The fit misses the energies by 0.07 meV per spin, where those energies span 6.1 meV per spin. With only 7 of the couplings it misses by 0.11, so the others may be standing in for something else, and the results are rough.", "All of one atom's couplings add up to: Fe1 +6.09, Fe2 +5.70 meV. In such a sum each counts as positive where it favours this order. In the model, parallel spins lie 6.0 meV per spin above this order, with the structure held.", "In the model this order is stable against every small turn, so no spiral, canting or other order lies lower.", "In a classical Monte Carlo (UppASD) it orders at 2.9 K, against 23 K in mean field. In two directions or three the order has next to no stiffness against a slow twist, since its couplings are weak there, or cancel. The Monte Carlo's figure then rests on what little holds the order together, and on the shape of the sample that was simulated, so it isn't given as a value. Whether and where the real crystal orders would also depend on quantum fluctuations and on the anisotropy, which is left out.", "The magnons are from linear spin-wave theory without anisotropy. The long waves' speed in the slowest direction couldn't be settled.", "The remaining notes are on the crystal's structure and ground state.", "The crystal's relaxation moved far from the starting structure."]}, "run_times": {"this_property": ["r²SCAN+U+rVV10 single point, 25 runs (spin-polarised): from 15 s to 50 s (both of those: 20 atoms, 18 k-points) on 16 vCPUs (Intel Xeon), summing to 12 min.", "UppASD, classical Heisenberg Monte Carlo temperature scan with the model's ground state and spin waves (4 spins and 8 couplings per cell, supercells of some thousands of spins): 20 s on 16 vCPUs (AMD EPYC).", "Together these used 3.4 vCPU-hours."]}}